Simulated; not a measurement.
{"formula": "V2Se3", "space_group": "P2_1/m", "property": "Bader charges", "method": {"name": "r²SCAN, with Bader's analysis of the density", "program": "our DFT code", "known_error": "In our tests on over 100 crystals, our DFT code's and VASP's mean charges of an element differed by 0.01 e in the median, and by about 0.3 e at most, in perchlorates, where our DFT code's match a calculation with all the electrons."}, "notes": ["Sites are numbered by element in the order of the structure's list, and are given only where an element's atoms differ by 0.05 e or more.", "A Bader charge is not an oxidation state: in a salt it's usually smaller, and in an alloy it also counts how the atoms share the space.", "Our own script averages the atoms' charges, and gives any maximum of the density on a bond between two like atoms of a non-metal or metalloid to those atoms.", "Electrons between the atoms, as in an electride, count as an atom's unless the density has a maximum there.", "The remaining notes are on the crystal's structure and ground state.", "r²SCAN can give a metal moments that are too large, or that the real one lacks, and can choose the wrong order.", "r²SCAN's large moments on V made several metals' volumes over 5% too large in our tests."], "caution": "The crystal's structure or ground state is in some doubt; see the notes after the results.", "structure": {"cell": {"a": 6.329, "b": 3.648, "c": 8.92, "beta": 103.43}, "sites": [["V", "2e", 0.1126, 0.25, 0.143], ["V", "2e", 0.2931, 0.25, 0.5048], ["Se", "2e", 0.5211, 0.25, 0.3183], ["Se", "2e", 0.7433, 0.25, -0.002], ["Se", "2e", 0.9645, 0.25, 0.6541]], "relaxed_in": "r²SCAN", "starting_structure": "a calculated one from the Open Quantum Materials Database"}, "values": {"mean_charges_e": {"V": 1.35, "Se": -0.9}, "charges_of_unlike_sites_e": {"Se1": -0.9, "Se2": -0.8, "Se3": -1.0}, "mean_basin_volumes_Å3": {"V": 10.6, "Se": 26.3}}, "ground_state": {"method": "r²SCAN", "program": "our DFT code", "energy_above_hull_meV_per_atom": 12, "magnetic_order": "ferrimagnetic", "kind_of_order_is_decided_in_this_method": false}, "notes_on_the_results": {"notes": ["The remaining notes are on the crystal's structure and ground state.", "Another structure of this formula, one built by analogy in space group P-1, lies 8 meV per atom below the crystal.", "Its opposed V moments are equal, as in an antiferromagnet, and it counts as ferrimagnetic only because no symmetry relates their sites.", "The ground state's bands, in r²SCAN, touch or overlap only slightly, and that functional can close a real gap."]}, "run_times": {"this_property": ["Our DFT code, r²SCAN single point with Bader charges (10 atoms, 432 k-points, spin-polarised): 80 s on 16 vCPUs (Intel Xeon)."]}}